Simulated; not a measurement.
{"formula": "Dy2O2Te", "space_group": "I4/mmm", "property": "phonon spectrum", "method": {"name": "harmonic phonons by finite displacements in r²SCAN", "program": "Our DFT code for the forces and phonopy 4.13 for the interpolation, with our own scripts for the force constants and sums", "known_error": "In our tests of r²SCAN, 11 of 136 crystals with a measured structure had an imaginary mode, and in 7 crystals whose lowest mode was at 20i to 73i cm⁻¹, VASP's lay within 9 cm⁻¹ of it."}, "notes": ["The force constants are from frozen waves at 10 distinct wavevectors, on a superlattice that is at least 11 Å across.", "The LO–TO splitting is from Born charges and ε∞ found by perturbation theory in our DFT code with r²SCAN.", "The optical frequencies at Γ are without the shift of the longitudinal modes.", "The zone's boundary is listed only where a wave doubles the cell.", "The dispersion's lines are in the reciprocal axes of the conventional cell, and run from Γ up to the wave that doubles the primitive cell. A point with * is interpolated, which is least sure for the lowest branches, and can make a real mode imaginary. At ζ = 0 the longitudinal modes have their shift for that direction.", "A negative frequency is an imaginary one.", "Wavevectors q are in the reciprocal axes of the conventional cell.", "Our tests of these vibrations against measurement had no crystal with a partly filled 4f shell in the core.", "The values leave out spin–orbit coupling.", "The remaining notes are on the crystal's structure and ground state.", "A real form can lie above another if it is made at high pressure or temperature. DFT can also misrank two forms, as r²SCAN puts rutile above anatase, and hcp Co above bcc.", "Dy is calculated as trivalent, with its 4f electrons held in the core, so their moment and levels are left out. Its PAW file is pslibrary's, regenerated with an added f projector that was set by agreement with VASP.", "The gap in r²SCAN is typically 20 to 30% too narrow, by our tests.", "The ground state's values with spin–orbit coupling are our DFT code's without it, plus the changes that VASP finds in r²SCAN, since our DFT code can't add it with our PAW files that hold 4f electrons in the core."], "caution": "Some of these results are doubtful; see the notes after them.", "values": {"has_imaginary_modes": true, "most_imaginary_frequency_cm-1": -33, "most_imaginary_at": "q = (1/2, 0, 1/2)", "highest_frequency_cm-1": 602, "optical_frequencies_at_gamma_cm-1": [64, 64, 106, 122, 122, 188, 371, 371, 373, 448, 527, 527], "highest_longitudinal_frequency_at_gamma_cm-1": 559, "frequencies_at_zone_boundary_cm-1": {"q = (1/2, 0, 1/2)": [-33, 82, 90, 96, 101, 103, 114, 176, 193, 378, 392, 459, 461, 520, 532], "q = (0, 0, 1)": [32, 32, 57, 57, 88, 108, 120, 120, 182, 372, 375, 375, 527, 527, 559], "q = (1/2, 1/2, 0)": [87, 88, 96, 109, 113, 121, 135, 195, 201, 340, 346, 352, 353, 592, 602]}, "dispersion_cm-1": {"(ζ, 0, 0)": {"ζ = 0": [0, 0, 0, 64, 95, 106, 122, 122, 188, 371, 373, 448, 490, 527, 527], "ζ = 1/4*": [36, 41, 71, 87, 102, 113, 117, 150, 180, 368, 400, 418, 506, 511, 538], "ζ = 1/2": [-33, 79, 95, 95, 101, 103, 114, 175, 194, 385, 385, 459, 460, 525, 527], "ζ = 3/4*": [42, 68, 71, 77, 95, 99, 115, 166, 173, 370, 397, 459, 469, 509, 535], "ζ = 1": [32, 32, 57, 57, 88, 108, 120, 120, 182, 372, 375, 375, 527, 527, 559]}, "(ζ, ζ, 0)": {"ζ = 0": [0, 0, 0, 64, 95, 106, 122, 122, 188, 371, 373, 448, 490, 527, 527], "ζ = 1/8*": [27, 42, 61, 70, 104, 107, 124, 136, 182, 360, 377, 431, 509, 512, 543], "ζ = 1/4": [56, 74, 84, 87, 99, 120, 127, 164, 186, 346, 373, 398, 457, 555, 569], "ζ = 3/8*": [86, 86, 95, 96, 101, 127, 127, 190, 195, 339, 361, 363, 388, 586, 590], "ζ = 1/2": [87, 88, 96, 109, 113, 121, 135, 195, 201, 340, 346, 352, 353, 592, 602]}, "(0, 0, ζ)": {"ζ = 0": [0, 0, 0, 64, 64, 122, 122, 133, 188, 371, 371, 373, 527, 527, 559], "ζ = 1/4*": [11, 11, 27, 63, 63, 122, 122, 132, 187, 372, 372, 373, 527, 527, 559], "ζ = 1/2": [21, 21, 53, 61, 61, 121, 121, 126, 185, 373, 373, 373, 527, 527, 559], "ζ = 3/4*": [29, 29, 58, 58, 75, 116, 121, 121, 183, 372, 374, 374, 527, 527, 559], "ζ = 1": [32, 32, 57, 57, 88, 108, 120, 120, 182, 372, 375, 375, 527, 527, 559]}}, "density_of_states": {"bin_width_cm-1": 40, "percent_of_modes": [2, 11, 27, 7, 11, 0, 0, 0, 4, 12, 5, 3, 4, 7, 5, 0], "percent_imaginary": 0.5}, "mean_frequency_cm-1": null, "zero_point_energy_meV_per_atom": null, "vibrational_entropy_J_per_K_mol_atoms": null, "isochoric_heat_capacity_J_per_K_mol_atoms": null}, "structure": {"cell": {"a": 3.911, "c": 12.439}, "sites": [["Dy", "4e", 0, 0, 0.3372], ["O", "4d", 0, 0.5, 0.25], ["Te", "2a", 0, 0, 0]], "relaxed_in": "r²SCAN", "starting_structure": "a measured one from the Crystallography Open Database"}, "ground_state": {"method": "r²SCAN", "program": "our DFT code", "energy_above_hull_meV_per_atom": 8, "magnetic_order_without_4f_moments": "none"}, "notes_on_the_results": {"notes": ["There are imaginary modes at 2 of the 10 wavevectors that were calculated. The lowest calculated mode is 33i cm⁻¹ at q = (1/2, 0, 1/2). It has 100% of its kinetic energy on Te, and moves the atoms mostly perpendicular to c. Te moves furthest. So the crystal would distort at 0 K, unless zero-point motion prevents it. Heat can make such a structure stable, which harmonic phonons can't show.", "The sums over the modes don't count as values, since they need every mode to be real. With every imaginary mode, which is 0.5% of all, taken as a real one of the same size, the sums over the zone give a mean frequency of 246 cm⁻¹, a zero-point energy of 45.7 meV per atom, and at 298 K an entropy of 30.3 and a heat capacity of 21.4 J/(K·mol of atoms). The lowest gap in the spectrum runs from 201 to 339 cm⁻¹.", "The remaining notes are on the crystal's structure and ground state.", "The crystal lies 8 meV per atom above another structure of this formula, one from our own calculations in space group Pnma."]}, "run_times": {"this_property": ["Our DFT code, r²SCAN single point, 18 runs: from 10 s (5 atoms, 256 k-points) to 37 s (10 atoms, 128 k-points) on 4 vCPUs (AMD EPYC), summing to 8.7 min.", "Our DFT code, r²SCAN single point, 18 runs (20 atoms, 64 k-points): 19 to 33 s each on 16 vCPUs (AMD EPYC), summing to 7.3 min.", "Our DFT code, r²SCAN DFPT permittivity and Born charges with their ground state (5 atoms, 147 k-points, 256-point k-mesh for the field's response in a reduced basis, 1,440-point k-mesh for the sum of the electric susceptibility): 2.4 min on 4 vCPUs (AMD EPYC).", "phonopy, phonon spectrum and thermal properties from given force constants (5 atoms): 2 s on 4 vCPUs (Intel Xeon).", "phonopy, phonon density of states from given force constants (5 atoms): 2 s on 4 vCPUs (Intel Xeon).", "phonopy, phonon dispersion from given force constants (5 atoms): 1 s on 4 vCPUs (Intel Xeon).", "Together these used 2.7 vCPU-hours."]}}